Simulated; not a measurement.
{"formula": "V5Ge3", "space_group": "I4/mcm", "property": "magnetic ground state among collinear orders", "method": {"name": "r²SCAN", "program": "dft", "known_error": "On metals of V to Ni other than oxides and halides in our tests, it told rightly whether a magnet has a net moment or is an antiferromagnet in 82 of 96, made strong magnets' net moments 14% too large on average, and gave moments to 13 of 22 that have no magnetic order."}, "notes": ["The moments are spins alone, and a site's is that within a sphere whose radius is about 0.4 of its atom's shortest bond.", "A label such as V2 counts that element's sites, in the structure's order.", "r²SCAN can give a metal moments that are too large, or that the real one lacks, and can choose the wrong order."], "caution": "Some of these results are doubtful; see the notes after them.", "structure": {"cell": {"a": 9.584, "c": 4.823}, "sites": [["V", "4b", 0, 0.5, 0.25], ["V", "16k", 0.0762, 0.228, 0], ["Ge", "4a", 0, 0, 0.25], ["Ge", "8h", 0.165, 0.665, 0]], "relaxed_in": "r²SCAN", "starting_structure": "a calculated one from the Materials Project"}, "values": {"magnetic_order": "antiferromagnetic", "kind_of_order_is_decided_in_this_method": true, "net_moment_μB_per_formula_unit": 0.0, "site_moments_μB": {"V2": [1.05, -1.05]}, "list_of_orders": [{"order": "the ground state's order (spins opposed in all of the V2–V2 pairs at 2.64 Å)", "energy_meV_per_magnetic_atom": -16.5}, {"order": "no moments", "energy_meV_per_magnetic_atom": 0}]}, "ground_state": {"method": "r²SCAN", "program": "dft", "energy_above_hull_meV_per_atom": 0}, "notes_on_the_results": {"notes": ["By their coarse meshes of k-points, the list's energies can be several meV off.", "Learned potentials relaxed some other structures of this formula and put them higher, and DFT didn't calculate them, so one may still be lower.", "Spins are opposed in all of the V2–V2 pairs at 2.65 Å and in all at 2.82 Å.", "This is the lowest state found from eight collinear starts. The list's distances and energies, per magnetic atom, are from rougher runs with fewer k-points, on the structure relaxed from parallel spins. With the two compared states relaxed and with the full k-points, this state lies 20 meV per magnetic atom below the state without moments. The atoms that count as magnetic here are 4/5 of the V."]}}